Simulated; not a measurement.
{"material": "ZrRuSi on O-terminated diamond(001)", "family": "contacts to diamond", "design": {"semiconductor": "diamond", "face": "(001)", "contact": "ZrRuSi", "termination": "O"}, "name": "ZrRuSi on O-terminated diamond(001)", "semiconductor": "diamond", "semiconductor_face": "(001)", "contact": "ZrRuSi", "contact_structure": "relaxed from COD 1527597", "contact_space_group": "P-62m", "spin": "none, so any magnetic order is left out", "terminating_element": "O", "segregated_element": null, "method": "Periodic cells of alternating semiconductor and contact, each with two interfaces and its own orientation of the contact, which takes the strain. The learned potential PET-MAD chose each cell's endings and arrangement. Our DFT code then relaxed all but the semiconductor's middle in r²SCAN (PAW, 480 eV). A barrier joins r²SCAN's Fermi level to the bulk's HSE06 band edges through the electrostatic potential in that middle, with spin–orbit coupling in the valence edge. It and the interface energy are means of the cell's two interfaces. The interface energy is against the bulk semiconductor and the strained contact, whose strain energy is the learned potential's, at the chemical potentials given, which are in the middle of any range that is left free, and against the pure element for any added atoms. That with no reservoir has each cell at the potentials that favour it least, of those that the two crystals allow. A relaxation has settled once its forces are under 0.12 eV/Å and the next step promises under 0.03 eV, or once they are under 0.35 eV/Å and two steps have gained under 0.03 eV.", "check_against_measurements": {"summary": "This method failed its comparison with measurements on such contacts. Against published hole barriers of 38 contacts on bare or terminated diamond, it was 0.62 eV off (root mean square), and 0.31 eV too high on average. The difference between two contacts or terminations was 0.66 eV off, which ties with the 0.67 eV of predicting none. Compounds and interface energies are unchecked. That comparison came before terminated faces were made to keep their order, and a rerun of most of those cases was no better. The calculated gap is 5.30 eV, against a measured 5.47 (as quoted by Baumann and Nemanich, Journal of Applied Physics 83, 2072, 1998). So these values are this method's, and aren't known to be a real contact's.", "properties": {}}, "notes": ["with one cell, the barrier is that of the arrangement found, and another search could give a different one", "the interface energy includes the added atoms' binding, against their own gas or crystal, so it can be negative", "every interface is clean and at 0 K; the search lets the outer 3 to 4 Å of each crystal mix, which for a reactive metal can take up most or all of the contact, as that may be only 11 Å thick", "the search is short and can miss the lowest arrangement, and the barriers have no image lowering or band bending", "the k-mesh is shifted to leave out the zone's centre, so states at a band's very edge aren't sampled; a negative barrier means that the Fermi level lies in the band, and its size is rough", "VASP supplied the band edges' small steps from the k-mesh to the true extrema, and the spin–orbit shift", "each face has one terminating atom for each of its outer atoms, and the search favoured arrangements that keep that layer on it under the contact"], "electron_barrier_eV": 3.59, "hole_barrier_eV": 1.71, "hse06_band_gap_eV": 5.3, "interface_energy_J_per_m2": -4.97, "interface_energy_with_no_reservoir_J_per_m2": -3.71, "values_are": "means over the cells", "cells_without_a_result": 0, "barrier_standard_error_eV": 0.52, "barrier_standard_error_is": "from the 0.52 eV by which such a contact's cells usually scatter", "chemical_potentials_against_the_elements_eV": {"C": 0.0, "Zr": -0.99, "Ru": -0.99, "Si": -0.99}, "cells": [{"contact_face": "(10-10)", "contact_strains_percent": [6.6, -3.7], "area_angstrom2": 50.7, "formula": "C152O16Ru12Si12Zr16", "electron_barrier_eV": 3.59, "hole_barrier_eV": 1.71, "interface_energy_J_per_m2": -4.97, "k_mesh": [4, 4, 1], "largest_force_eV_per_angstrom": 0.311, "relaxation_settled": true, "thickest_mixed_layer_angstrom": 0.0, "contact_atoms": 40, "contact_atoms_over_3.6_angstrom_from_the_semiconductors": 32, "structure_from_the_learned_potential": {"lattice_angstrom": [[5.035, 5.035, 0.0], [-5.035, 5.035, 0.0], [-1.261, 1.258, 33.167]], "species": ["Ru", "Ru", "Si", "Si", "Zr", "Zr", "Zr", "Zr", "O", "O", "O", "O", "O", "O", "O", "O", "C", "C", "C", "C", "C", "C", "C", "C", "C", "C", "C", "C", "C", "C", "C", "C", "C", "C", "C", "C", "C", "C", "C", "C", "C", "C", "C", "C", "C", "C", "C", "C", "C", "C", "C", "C", "C", "C", "C", "C", "C", "C", "C", "C", "C", "C", "C", "C", "C", "C", "C", "C", "C", "C", "C", "C", "C", "C", "C", "C", "C", "C", "C", "C", "C", "C", "C", "C", "C", "C", "C", "C", "C", "C", "C", "C", "C", "C", "C", "C", "C", "C", "C", "C", "C", "C", "C", "C", "C", "C", "C", "C", "C", "C", "C", "C", "C", "C", "C", "C", "C", "C", "C", "C", "C", "C", "C", "C", "C", "C", "C", "C", "C", "C", "C", "C", "C", "C", "C", "C", "C", "C", "C", "C", "C", "C", "C", "C", "C", "C", "C", "C", "C", "C", "C", "C", "C", "C", "C", "C", "C", "C", "C", "C", "C", "C", "C", "C", "C", "C", "C", "C", "O", "O", "O", "O", "O", "O", "O", "O", "Zr", "Zr", "Zr", "Zr", "Si", "Si", "Ru", "Ru", "Si", "Si", "Zr", "Zr", "Ru", "Ru", "Ru", "Ru", "Si", "Si", "Zr", "Zr", "Zr", "Zr", "Si", "Si", "Ru", "Ru", "Si", "Si", "Zr", "Zr", "Ru", "Ru"], "cartesian_positions_angstrom": [[-1.828, 5.892, -11.51], [0.869, 3.214, -11.486], [-1.118, 1.397, -11.092], [-3.649, 3.9, -11.077], [3.763, 3.772, -9.783], [1.296, 6.328, -9.557], [-1.236, 3.796, -9.57], [1.262, 1.262, -9.396], [-0.036, 7.559, -8.43], [2.553, 5.027, -8.416], [2.566, 2.557, -8.385], [4.985, 5.004, -8.392], [0.007, 5.058, -8.369], [-2.498, 2.532, -8.355], [-2.483, 5.028, -8.331], [-0.013, 2.545, -8.329], [-0.423, 7.546, -7.089], [2.954, 5.044, -7.078], [-2.066, 7.558, -7.066], [4.594, 5.03, -7.074], [-0.418, 5.052, -7.047], [-2.079, 2.522, -7.038], [-2.067, 5.046, -7.028], [-0.435, 2.516, -7.028], [2.601, 3.784, -6.253], [-0.079, 8.808, -6.259], [-2.435, 6.303, -6.24], [-0.069, 6.302, -6.244], [2.6, 6.299, -6.249], [-0.082, 1.251, -6.246], [-0.079, 3.782, -6.232], [-2.428, 3.784, -6.226], [1.258, 1.256, -5.421], [1.261, 8.812, -5.427], [1.262, 3.775, -5.422], [1.268, 6.292, -5.42], [3.782, 3.776, -5.275], [-1.254, 6.304, -5.269], [3.779, 6.284, -5.265], [-1.253, 3.778, -5.255], [1.259, 5.034, -4.492], [-3.777, 5.034, -4.498], [1.258, 7.553, -4.495], [1.26, 2.515, -4.497], [3.776, 5.031, -4.409], [-1.259, 7.556, -4.41], [-1.259, 2.514, -4.407], [-1.259, 5.041, -4.408], [0.0, 0.0, -3.561], [0.0, 2.518, -3.561], [-2.518, 2.518, -3.561], [-2.518, 5.036, -3.561], [2.518, 2.518, -3.561], [2.518, 5.036, -3.561], [0.0, 5.036, -3.561], [0.0, 7.553, -3.561], [0.0, 1.259, -2.67], [0.0, 3.777, -2.67], [-2.518, 3.777, -2.67], [-2.518, 6.294, -2.67], [2.518, 3.777, -2.67], [2.518, 6.294, -2.67], [0.0, 6.294, -2.67], [0.0, 8.812, -2.67], [-3.777, 3.777, -1.78], [1.259, 1.259, -1.78], [-1.259, 1.259, -1.78], [-1.259, 3.777, -1.78], [-1.259, 6.294, -1.78], [3.777, 3.777, -1.78], [1.259, 3.777, -1.78], [1.259, 6.294, -1.78], [-3.777, 5.036, -0.89], [1.259, 2.518, -0.89], [-1.259, 2.518, -0.89], [-1.259, 5.036, -0.89], [-1.259, 7.553, -0.89], [3.777, 5.036, -0.89], [1.259, 5.036, -0.89], [1.259, 7.553, -0.89], [-2.518, 2.518, 0.0], [-2.518, 5.036, 0.0], [0.0, 0.0, 0.0], [0.0, 2.518, 0.0], [0.0, 5.036, 0.0], [0.0, 7.553, 0.0], [2.518, 2.518, 0.0], [2.518, 5.036, 0.0], [-2.518, 3.777, 0.89], [-2.518, 6.294, 0.89], [0.0, 1.259, 0.89], [0.0, 3.777, 0.89], [0.0, 6.294, 0.89], [0.0, 8.812, 0.89], [2.518, 3.777, 0.89], [2.518, 6.294, 0.89], [-1.259, 1.259, 1.78], [-1.259, 3.777, 1.78], [-3.777, 3.777, 1.78], [1.259, 1.259, 1.78], [1.259, 3.777, 1.78], [1.259, 6.294, 1.78], [-1.259, 6.294, 1.78], [3.777, 3.777, 1.78], [-1.259, 2.518, 2.67], [-1.259, 5.036, 2.67], [-3.777, 5.036, 2.67], [1.259, 2.518, 2.67], [1.259, 5.036, 2.67], [1.259, 7.553, 2.67], [-1.259, 7.553, 2.67], [3.777, 5.036, 2.67], [0.0, 0.0, 3.561], [0.0, 2.518, 3.561], [-2.518, 2.518, 3.561], [-2.518, 5.036, 3.561], [2.518, 2.518, 3.561], [2.518, 5.036, 3.561], [0.0, 5.036, 3.561], [0.0, 7.553, 3.561], [-0.002, 1.248, 4.452], [-2.523, 3.789, 4.447], [-0.004, 3.787, 4.45], [2.519, 3.789, 4.448], [-2.52, 6.281, 4.447], [0.0, 8.822, 4.447], [-0.005, 6.283, 4.453], [2.516, 6.281, 4.448], [1.258, 3.791, 5.333], [-3.777, 6.281, 5.341], [-3.778, 3.792, 5.338], [3.776, 3.791, 5.336], [-1.266, 6.286, 5.34], [3.773, 6.278, 5.338], [1.259, 6.284, 5.337], [-1.263, 3.796, 5.337], [-1.27, 7.556, 6.178], [1.263, 7.556, 6.176], [1.25, 2.52, 6.177], [-1.254, 2.52, 6.173], [-3.776, 5.035, 6.278], [-1.266, 5.038, 6.277], [1.265, 5.035, 6.273], [3.776, 5.034, 6.278], [-0.002, 7.554, 7.017], [2.5, 2.52, 7.035], [-2.506, 2.519, 7.03], [-0.005, 2.517, 7.043], [2.518, 5.038, 7.2], [-0.002, 10.071, 7.203], [-2.52, 5.041, 7.205], [0.003, 5.039, 7.195], [-0.0, 6.384, 7.998], [0.003, 8.725, 8.0], [2.514, 3.695, 8.014], [2.522, 6.382, 8.014], [-2.525, 6.378, 8.021], [-2.519, 3.699, 8.016], [0.0, 1.341, 8.028], [-0.004, 3.696, 8.025], [-1.261, 8.37, 8.8], [1.263, 6.74, 8.803], [-1.265, 6.729, 8.811], [1.269, 8.387, 8.822], [1.256, 3.331, 8.84], [-1.257, 1.71, 8.843], [1.259, 1.693, 8.855], [-1.266, 3.348, 8.853], [-1.23, 8.793, 10.102], [1.247, 6.318, 10.103], [-1.252, 6.309, 10.129], [-3.756, 3.778, 10.146], [1.223, 3.721, 10.161], [-1.222, 1.3, 10.16], [1.251, 1.281, 10.191], [-1.255, 3.734, 10.198], [2.516, 5.029, 11.168], [0.015, 7.568, 11.339], [-2.492, 5.061, 11.328], [-0.008, 2.498, 11.55], [0.13, 5.158, 12.85], [-2.378, 7.687, 12.865], [4.469, 4.638, 13.256], [2.11, 6.972, 13.279], [-3.488, 4.065, 14.275], [-0.962, 1.549, 14.554], [-0.441, 7.1, 14.66], [2.052, 4.571, 14.672], [-1.08, 3.946, 14.595], [-3.6, 6.475, 14.594], [2.07, 7.233, 16.067], [-0.314, 9.617, 16.056], [0.199, 5.26, 16.543], [-2.288, 7.751, 16.537], [-2.528, 5.02, 16.83], [0.034, 2.546, 16.929], [-0.008, 7.542, 18.104], [2.552, 5.07, 18.002], [-2.315, 2.748, 18.402], [-4.806, 5.234, 18.394], [-0.451, 4.717, 18.879], [-2.833, 7.097, 18.871], [-0.965, 6.582, 20.657], [1.551, 4.071, 20.374], [-2.966, 4.593, 20.276], [-0.459, 2.049, 20.264], [1.442, 6.47, 20.342], [-1.088, 8.993, 20.339]]}, "structure_relaxed_in_r2scan": {"lattice_angstrom": [[5.035, 5.035, 0.0], [-5.035, 5.035, 0.0], [-1.249, 1.264, 33.321]], "species": ["Ru", "Ru", "Si", "Si", "Zr", "Zr", "Zr", "Zr", "O", "O", "O", "O", "O", "O", "O", "O", "C", "C", "C", "C", "C", "C", "C", "C", "C", "C", "C", "C", "C", "C", "C", "C", "C", "C", "C", "C", "C", "C", "C", "C", "C", "C", "C", "C", "C", "C", "C", "C", "C", "C", "C", "C", "C", "C", "C", "C", "C", "C", "C", "C", "C", "C", "C", "C", "C", "C", "C", "C", "C", "C", "C", "C", "C", "C", "C", "C", "C", "C", "C", "C", "C", "C", "C", "C", "C", "C", "C", "C", "C", "C", "C", "C", "C", "C", "C", "C", "C", "C", "C", "C", "C", "C", "C", "C", "C", "C", "C", "C", "C", "C", "C", "C", "C", "C", "C", "C", "C", "C", "C", "C", "C", "C", "C", "C", "C", "C", "C", "C", "C", "C", "C", "C", "C", "C", "C", "C", "C", "C", "C", "C", "C", "C", "C", "C", "C", "C", "C", "C", "C", "C", "C", "C", "C", "C", "C", "C", "C", "C", "C", "C", "C", "C", "C", "C", "C", "C", "C", "C", "O", "O", "O", "O", "O", "O", "O", "O", "Zr", "Zr", "Zr", "Zr", "Si", "Si", "Ru", "Ru", "Si", "Si", "Zr", "Zr", "Ru", "Ru", "Ru", "Ru", "Si", "Si", "Zr", "Zr", "Zr", "Zr", "Si", "Si", "Ru", "Ru", "Si", "Si", "Zr", "Zr", "Ru", "Ru"], "cartesian_positions_angstrom": [[-1.849, 5.86, -11.553], [0.848, 3.208, -11.51], [-1.153, 1.366, -11.097], [-3.674, 3.877, -11.065], [3.771, 3.799, -9.812], [1.293, 6.317, -9.537], [-1.267, 3.747, -9.595], [1.239, 1.246, -9.398], [-0.036, 7.554, -8.429], [2.542, 5.024, -8.41], [2.569, 2.542, -8.405], [4.974, 4.997, -8.385], [-0.015, 5.048, -8.387], [-2.499, 2.512, -8.349], [-2.498, 5.017, -8.339], [-0.025, 2.534, -8.327], [-0.437, 7.544, -7.094], [2.941, 5.032, -7.077], [-2.077, 7.546, -7.081], [4.579, 5.029, -7.07], [-0.426, 5.042, -7.063], [-2.087, 2.505, -7.034], [-2.077, 5.03, -7.04], [-0.443, 2.508, -7.027], [2.592, 3.77, -6.253], [-0.08, 8.804, -6.257], [-2.443, 6.29, -6.242], [-0.072, 6.296, -6.254], [2.586, 6.284, -6.24], [-0.086, 1.247, -6.235], [-0.082, 3.775, -6.231], [-2.441, 3.77, -6.223], [1.252, 1.261, -5.419], [1.254, 8.812, -5.419], [1.257, 3.776, -5.431], [1.255, 6.292, -5.423], [3.775, 3.77, -5.274], [-1.257, 6.298, -5.272], [3.77, 6.284, -5.256], [-1.261, 3.779, -5.254], [1.26, 5.033, -4.498], [-3.777, 5.038, -4.496], [1.259, 7.548, -4.494], [1.26, 2.521, -4.497], [3.775, 5.026, -4.412], [-1.259, 7.552, -4.416], [-1.259, 2.516, -4.407], [-1.258, 5.037, -4.411], [0.0, 0.0, -3.561], [0.0, 2.518, -3.561], [-2.518, 2.518, -3.561], [-2.518, 5.036, -3.561], [2.518, 2.518, -3.561], [2.518, 5.036, -3.561], [0.0, 5.036, -3.561], [0.0, 7.553, -3.561], [0.0, 1.259, -2.67], [0.0, 3.777, -2.67], [-2.518, 3.777, -2.67], [-2.518, 6.294, -2.67], [2.518, 3.777, -2.67], [2.518, 6.294, -2.67], [0.0, 6.294, -2.67], [0.0, 8.812, -2.67], [-3.777, 3.777, -1.78], [1.259, 1.259, -1.78], [-1.259, 1.259, -1.78], [-1.259, 3.777, -1.78], [-1.259, 6.294, -1.78], [3.777, 3.777, -1.78], [1.259, 3.777, -1.78], [1.259, 6.294, -1.78], [-3.777, 5.036, -0.89], [1.259, 2.518, -0.89], [-1.259, 2.518, -0.89], [-1.259, 5.036, -0.89], [-1.259, 7.553, -0.89], [3.777, 5.036, -0.89], [1.259, 5.036, -0.89], [1.259, 7.553, -0.89], [-2.518, 2.518, 0.0], [-2.518, 5.036, 0.0], [0.0, 0.0, 0.0], [0.0, 2.518, 0.0], [0.0, 5.036, 0.0], [0.0, 7.553, 0.0], [2.518, 2.518, 0.0], [2.518, 5.036, 0.0], [-2.518, 3.777, 0.89], [-2.518, 6.294, 0.89], [0.0, 1.259, 0.89], [0.0, 3.777, 0.89], [0.0, 6.294, 0.89], [0.0, 8.812, 0.89], [2.518, 3.777, 0.89], [2.518, 6.294, 0.89], [-1.259, 1.259, 1.78], [-1.259, 3.777, 1.78], [-3.777, 3.777, 1.78], [1.259, 1.259, 1.78], [1.259, 3.777, 1.78], [1.259, 6.294, 1.78], [-1.259, 6.294, 1.78], [3.777, 3.777, 1.78], [-1.259, 2.518, 2.67], [-1.259, 5.036, 2.67], [-3.777, 5.036, 2.67], [1.259, 2.518, 2.67], [1.259, 5.036, 2.67], [1.259, 7.553, 2.67], [-1.259, 7.553, 2.67], [3.777, 5.036, 2.67], [0.0, 0.0, 3.561], [0.0, 2.518, 3.561], [-2.518, 2.518, 3.561], [-2.518, 5.036, 3.561], [2.518, 2.518, 3.561], [2.518, 5.036, 3.561], [0.0, 5.036, 3.561], [0.0, 7.553, 3.561], [-0.0, 1.245, 4.451], [-2.521, 3.789, 4.452], [-0.003, 3.789, 4.453], [2.519, 3.789, 4.45], [-2.518, 6.281, 4.453], [0.001, 8.826, 4.451], [-0.003, 6.282, 4.453], [2.517, 6.282, 4.452], [1.259, 3.79, 5.342], [-3.779, 6.279, 5.346], [-3.777, 3.794, 5.347], [3.776, 3.792, 5.343], [-1.26, 6.283, 5.346], [3.777, 6.281, 5.344], [1.259, 6.288, 5.343], [-1.261, 3.796, 5.345], [-1.264, 7.555, 6.186], [1.264, 7.558, 6.188], [1.251, 2.517, 6.188], [-1.255, 2.521, 6.188], [-3.781, 5.036, 6.295], [-1.255, 5.038, 6.292], [1.268, 5.039, 6.283], [3.776, 5.037, 6.29], [0.003, 7.559, 7.033], [2.505, 2.518, 7.04], [-2.508, 2.52, 7.048], [-0.003, 2.514, 7.057], [2.519, 5.035, 7.218], [-0.005, 10.075, 7.22], [-2.516, 5.036, 7.214], [0.01, 5.037, 7.21], [-0.002, 6.379, 8.01], [0.005, 8.736, 8.021], [2.514, 3.692, 8.024], [2.525, 6.379, 8.035], [-2.526, 6.371, 8.026], [-2.517, 3.703, 8.037], [0.001, 1.335, 8.049], [-0.006, 3.698, 8.04], [-1.262, 8.369, 8.813], [1.26, 6.736, 8.826], [-1.268, 6.728, 8.82], [1.268, 8.384, 8.851], [1.256, 3.326, 8.85], [-1.256, 1.708, 8.875], [1.262, 1.692, 8.868], [-1.266, 3.347, 8.877], [-1.234, 8.791, 10.111], [1.245, 6.314, 10.125], [-1.261, 6.318, 10.134], [-3.761, 3.767, 10.174], [1.224, 3.715, 10.166], [-1.224, 1.306, 10.194], [1.255, 1.284, 10.198], [-1.252, 3.744, 10.213], [2.51, 5.015, 11.18], [-0.023, 7.549, 11.38], [-2.487, 5.072, 11.326], [0.028, 2.513, 11.598], [0.111, 5.143, 12.848], [-2.402, 7.665, 12.88], [4.466, 4.638, 13.288], [2.101, 6.958, 13.33], [-3.521, 4.037, 14.323], [-0.92, 1.586, 14.531], [-0.476, 7.069, 14.719], [2.04, 4.563, 14.703], [-1.116, 3.97, 14.662], [-3.572, 6.444, 14.682], [2.103, 7.171, 16.112], [-0.382, 9.649, 16.101], [0.177, 5.223, 16.611], [-2.321, 7.731, 16.604], [-2.564, 4.987, 16.922], [-0.007, 2.502, 16.992], [-0.038, 7.507, 18.168], [2.507, 5.023, 18.102], [-2.332, 2.71, 18.492], [-4.842, 5.211, 18.486], [-0.418, 4.649, 18.993], [-2.895, 7.133, 18.981], [-0.987, 6.552, 20.754], [1.58, 4.1, 20.564], [-2.997, 4.555, 20.379], [-0.47, 2.034, 20.399], [1.424, 6.487, 20.412], [-1.067, 8.962, 20.432]]}}], "notes_on_the_results": {"notes": ["the search could add or remove atoms at the chemical potentials given, as if from a reservoir, and the interface energy includes what that gained; had the two crystals been their only source, with pure elements left over, the same cells would give −3.71 J/m², or less if those elements reacted in turn"]}, "run_times": ["structure search with the learned potential PET-MAD, 2 runs (208 to 215 atoms): 1,049 to 1,395 s each on 16 vCPUs (AMD EPYC, Intel Xeon).", "r²SCAN relaxation in our DFT code (208 atoms): 322 s on 16 vCPUs (Intel Xeon).", "r²SCAN single point in our DFT code (208 atoms): 543 s on 16 vCPUs (Intel Xeon)."]}